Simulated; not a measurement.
{"formula": "CaIr2Ge4", "space_group": "Pnma", "property": "Bader charges", "method": {"name": "r²SCAN, with Bader's analysis of the density", "program": "our DFT code", "known_error": "In our tests on over 100 crystals, our DFT code's and VASP's mean charges of an element differed by 0.01 e in the median, and by about 0.3 e at most, in perchlorates, where our DFT code's match a calculation with all the electrons."}, "notes": ["Sites are numbered by element in the order of the structure's list, and are given only where an element's atoms differ by 0.05 e or more.", "A Bader charge is not an oxidation state: in a salt it's usually smaller, and in an alloy it also counts how the atoms share the space.", "Our own script averages the atoms' charges, and gives any maximum of the density on a bond between two like atoms of a non-metal or metalloid to those atoms.", "Electrons between the atoms, as in an electride, count as an atom's unless the density has a maximum there.", "The values leave out spin–orbit coupling."], "values": {"mean_charges_e": {"Ca": 1.36, "Ir": -1.16, "Ge": 0.24}, "charges_of_unlike_sites_e": {"Ge1": 0.5, "Ge2": 0.11, "Ge3": 0.24, "Ge4": 0.11}, "mean_basin_volumes_Å3": {"Ca": 12.3, "Ir": 21.7, "Ge": 16.2}}, "structure": {"cell": {"a": 17.246, "b": 4.176, "c": 6.688}, "sites": [["Ca", "4c", 0.1427, 0.25, 0.003], ["Ir", "4c", 0.2118, 0.25, 0.5152], ["Ir", "4c", 0.4661, 0.25, 0.7552], ["Ge", "4c", 0.0667, 0.25, 0.4701], ["Ge", "4c", 0.308, 0.25, 0.2259], ["Ge", "4c", 0.3172, 0.25, 0.8021], ["Ge", "4c", 0.4652, 0.25, 0.3704]], "relaxed_in": "r²SCAN", "starting_structure": "a calculated one from the Alexandria database"}, "ground_state": {"method": "r²SCAN", "program": "our DFT code", "energy_above_hull_meV_per_atom": 17, "magnetic_order": "none"}, "run_times": {"this_property": ["Our DFT code, r²SCAN single point with Bader charges (28 atoms, 180 k-points): 57 s on 16 vCPUs (Intel Xeon)."]}}